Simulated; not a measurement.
{"formula": "Cu2AsBr5", "space_group": "P1", "property": "band gap", "method": {"name": "HSE06, without phonons or spin–orbit coupling, but for the values that name the coupling", "program": "dft", "known_error": "In our tests on 80 compounds of Cu or Ag, HSE06 missed the measured gap by 0.35 eV on average, and was usually too narrow."}, "notes": ["Coordinates of k are in the reciprocal axes of the conventional cell.", "The remaining notes are on the crystal's structure and ground state.", "r²SCAN binds monovalent Cu in halides too weakly against divalent Cu and the metal, by 0.3 to 0.5 eV for each Cu atom in our tests against measurement. So it makes the real CuCl, CuBr and CuI unstable, and halides with less Cu too stable."], "caution": "The crystal's structure or ground state is in some doubt; see the notes after the results.", "values": {"band_gap_eV": 1.78, "gap_type": "indirect", "valence_top_at": "Γ", "conduction_bottom_at": "zone-boundary point k = (0.5, −0.5, 0)", "least_direct_gap_eV": 2.02, "least_direct_gap_at": "zone-boundary point k = (0.5, 0, −0.5)", "band_gap_with_spin_orbit_eV": 1.75}, "structure": {"cell": {"a": 6.256, "b": 6.791, "c": 6.768, "alpha": 96.7, "beta": 116.39, "gamma": 110.29}, "sites": [["Cu", "1a", 0, 0, 0], ["Cu", "1a", 0.5967, 0.3769, 1.0589], ["As", "1a", 0.8177, -0.0226, 0.5737], ["Br", "1a", 0.2145, 0.2652, 0.6443], ["Br", "1a", 0.4886, 0.1902, 0.2991], ["Br", "1a", 0.7169, 0.7654, 0.1368], ["Br", "1a", 0.9181, 0.3137, 0.993], ["Br", "1a", 1.0046, 0.7329, 0.7358]], "relaxed_in": "r²SCAN+rVV10", "starting_structure": "a calculated one from the Alexandria database"}, "ground_state": {"method": "r²SCAN+rVV10", "program": "dft", "energy_above_hull_meV_per_atom": 96, "band_gap_eV": 0.98, "magnetic_order": "none"}, "notes_on_the_results": {"notes": ["The gap with spin–orbit coupling is HSE06's, less the 0.03 eV that the coupling takes from the gap in r²SCAN on this structure.", "The remaining notes are on the crystal's structure and ground state.", "The crystal's relaxation moved far from the starting structure."]}, "run_times": {"this_property": ["HSE06 single point with band energies (8 atoms, 72 k-points, bands at 6 k-points): 46 s on 16 vCPUs (Intel Xeon).", "r²SCAN single point (8 atoms, 48 k-points): 21 s on 4 vCPUs (Intel Xeon).", "r²SCAN single point (8 atoms, 180 k-points): 13 s on 16 vCPUs (Intel Xeon).", "r²SCAN single point with band energies, 2 runs (8 atoms, 120 k-points): 10 s (bands at 52 k-points) and 28 s (bands at 301 k-points) on 16 vCPUs (Intel Xeon).", "r²SCAN single point with band energies (8 atoms, 120 k-points, bands at 15 k-points): 45 s on 4 vCPUs (Intel Xeon).", "r²SCAN+SOC single point with band energies (8 atoms, 72 k-points, with a search for the band edges over many further k-points): 47 s on 16 vCPUs (Intel Xeon).", "Together these used 43 vCPU-minutes.", "Of these, the runs added for a study of the band edges with spin–orbit coupling (methods run: r²SCAN, r²SCAN+SOC) used 31 vCPU-minutes.", "A calculation may also rest on runs that weren't added for it."]}}